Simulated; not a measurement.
{"formula": "ZnMnCr4S8", "space_group": "F-43m", "property": "dielectric response", "method": {"name": "r²SCAN finite displacements for the vibrations and the Born charges, by forces and Berry phases, and HSE06 perturbation theory for the electronic permittivity, at 0 K, in its magnetic order", "program": "dft", "known_error": "In our tests of this method on magnetic insulators in which HSE06 gave a value, most of them with a U, the electronic permittivity was typically 5% from the measured one (12 crystals, whose mean errors reached 10%), and the static one typically 7% (15, many measured at room temperature, whose mean errors reached 21%)."}, "notes": ["Perturbation theory here doesn't take r²SCAN with spin, so the electronic permittivity is HSE06's, on the same structure.", "The indices and the reflectance, at normal incidence, hold well below the gap and above the vibrations, and the polarisability is by Clausius and Mossotti's relation.", "Tensors have x along a and y in the plane of a and b, and a Born tensor is that of the atom at its site's listed position, with a row for each direction of the field. An element's sites are numbered in the structure's order.", "The listed frequencies are harmonic, at Γ and transverse, with each degenerate set given once. Stability away from Γ wasn't calculated.", "The static permittivity is for a cell that keeps its shape, so it leaves out any part from a piezoelectric strain.", "The remaining notes are on the crystal's structure and ground state.", "r²SCAN can choose the wrong magnetic order, or give one to a crystal that really has none."], "caution": "Some of these results are doubtful; see the notes after them.", "values": {"static_permittivity": 10.2, "electronic_permittivity": 7.36, "ionic_permittivity": 2.88, "refractive_index": 2.71, "principal_refractive_indices": [2.712, 2.712, 2.712], "birefringence": 0.0, "reflectance_below_the_gap": 0.213, "electronic_polarisability_Å3_per_formula_unit": 41.1, "static_permittivity_tensor": [[10.2, 0, 0], [0, 10.2, 0], [0, 0, 10.2]], "electronic_permittivity_tensor": [[7.36, 0, 0], [0, 7.36, 0], [0, 0, 7.36]], "born_charges_e": [{"site": "Zn", "mean": 2.28}, {"site": "Mn", "mean": 2.14}, {"site": "Cr", "mean": 2.37, "tensor": [[2.37, 0.6, 0.6], [0.6, 2.37, 0.6], [0.6, 0.6, 2.37]]}, {"site": "S1", "mean": -1.79, "tensor": [[-1.79, -0.1, -0.1], [-0.1, -1.79, -0.1], [-0.1, -0.1, -1.79]]}, {"site": "S2", "mean": -1.69, "tensor": [[-1.69, -0.08, -0.08], [-0.08, -1.69, -0.08], [-0.08, -0.08, -1.69]]}], "infrared_active_frequencies_cm-1": [129, 141, 257, 288, 317, 345, 369], "permittivity_that_each_adds": [0.29, 0.06, 0.18, 0.03, 1.7, 0.06, 0.56], "other_optical_frequencies_cm-1": [136, 208, 240, 254, 299, 302, 304, 370, 385], "highest_polar_longitudinal_frequency_cm-1": 395}, "structure": {"cell": {"a": 10.045}, "sites": [["Zn", "4a", 0, 0, 0], ["Mn", "4c", 0.25, 0.25, 0.25], ["Cr", "16e", 0.6246, 0.6246, 0.6246], ["S", "16e", 0.3861, 0.3861, 0.3861], ["S", "16e", 0.8651, 0.8651, 0.8651]], "relaxed_in": "r²SCAN", "starting_structure": "a calculated one from the Materials Project"}, "ground_state": {"method": "r²SCAN", "program": "dft", "energy_above_hull_meV_per_atom": 1, "magnetic_order": "ferrimagnetic"}, "notes_on_the_results": {"notes": ["Of the 2.88 that the ions add to the mean permittivity, 1.70 comes from the vibration at 317 cm⁻¹ (kinetic energy 52% Cr and 48% S), 0.56 from that at 369 cm⁻¹ (67% S and 27% Cr) and 0.29 from that at 129 cm⁻¹ (67% Zn, 18% S and 15% Cr). The polar vibrations' mean frequency, weighted by what each adds and taken over inverse squares, is 252 cm⁻¹.", "The lowest optical vibration's kinetic energy is 67% Zn, 18% S and 15% Cr, and the highest one's 97% S.", "Where the gap without exact exchange is narrow or closed, as it is here, HSE06's electronic permittivity can be far off.", "For comparison, the crystal was relaxed again and calculated wholly in PBEsol, with a U of 2.8 eV on Cr and 3.9 eV on Mn. Its volume there is 0.4% smaller. Its gap on the k-mesh is then 0.96 eV. That gives a mean electronic permittivity of 9.12 and a static one of 11.4, with the lowest vibration at 125 cm⁻¹. That relaxation, and any run in PBEsol with phonons or Berry phases, count in this record's times, but not in its values.", "The remaining notes are on the crystal's structure and ground state.", "Without a U, the gap in r²SCAN of a compound with moments on an open d shell can be several times too narrow."]}, "run_times": {"this_property": ["r²SCAN finite-difference Γ-point phonons with their ground state (14 atoms, 5×5×5 k-mesh, spin-polarised): 84 s on 16 vCPUs (AMD EPYC).", "r²SCAN single point with Berry-phase polarisation (14 atoms, 6×6×6 k-mesh, spin-polarised): 28 s on 4 vCPUs (AMD EPYC).", "r²SCAN single point with Berry-phase polarisation, 8 runs (14 atoms, 6×6×6 k-mesh, spin-polarised): 18 to 32 s each on 16 vCPUs (AMD EPYC), summing to 3.5 min.", "HSE06 single point (14 atoms, 3×3×3 k-mesh, spin-polarised): 23 s on 16 vCPUs (AMD EPYC).", "HSE06 DFPT permittivity and Born charges with their ground state (14 atoms, 3×3×3 k-mesh, further k-points of its own for the field's response, spin-polarised): 3.0 min on 32 vCPUs (AMD EPYC).", "PBEsol+U single point, 2 runs (14 atoms, spin-polarised): 12 s (4×4×4 k-mesh) and 16 s (6×6×6 k-mesh) on 4 vCPUs (AMD EPYC).", "PBEsol+U relaxation (14 atoms, 4×4×4 k-mesh, spin-polarised, 5 steps): 16 s on 4 vCPUs (AMD EPYC).", "PBEsol+U single point with band energies, 2 runs (14 atoms, 6×6×6 k-mesh, spin-polarised): 18 s (bands at 6 k-points) and 30 s (bands at 33 k-points) on 4 vCPUs (AMD EPYC).", "PBEsol+U DFPT Γ-point phonons, permittivity and Born charges with their ground state (14 atoms, 5×5×5 k-mesh, further k-points of its own for the field's response, spin-polarised): 88 s on 16 vCPUs (AMD EPYC).", "Together these used 3.5 vCPU-hours."]}}